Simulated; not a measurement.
{"formula": "GaZrF5", "space_group": "C2/c", "property": "spin–orbit splittings at the band edges", "method": {"name": "r²SCAN with spin–orbit coupling", "program": "dft", "known_error": "In our tests on 11 semiconductors with no atom heavier than tellurium, r²SCAN's split-off energies were typically 5% under the measured ones (in Carrier and Wei, arXiv:cond-mat/0403409), while its gaps are usually too narrow, and its spin splittings have had only one test against measurement (Sakano et al., arXiv:1205.3005)."}, "notes": ["The bands, and so the gap, were made self-consistent with spin–orbit coupling, with no atom moved.", "The crystal has an inversion, which with time reversal keeps every level twofold, so no band's spins are split.", "Coordinates of k are in the reciprocal axes of the conventional cell.", "The remaining notes are on the crystal's structure and ground state.", "The gap of a halide in r²SCAN is typically 25 to 35% too narrow, by our tests."], "caution": "The crystal's structure or ground state is in some doubt; see the notes after the results.", "values": {"r²SCAN_gap_without_the_coupling_eV": 3.77, "r²SCAN_gap_with_the_coupling_eV": 3.76, "valence_top_at": "zone-boundary point k = (1, 0, 0)", "conduction_bottom_at": "Γ", "valence_spin_splitting_meV": 0, "valence_spin_splitting_coefficient_α_eV_Å": 0, "conduction_spin_splitting_meV": 0, "conduction_spin_splitting_coefficient_α_eV_Å": 0}, "structure": {"cell": {"a": 8.277, "b": 7.658, "c": 7.95, "beta": 101.95}, "sites": [["Ga", "4e", 0, 0.4655, 0.25], ["Zr", "4a", 0, 0, 0], ["F", "4e", 0, 0.9156, 0.25], ["F", "8f", 0.0653, 0.2366, 0.1003], ["F", "8f", 0.2352, 0.0639, 0.5316]], "relaxed_in": "r²SCAN", "starting_structure": "a calculated one from the Alexandria database"}, "ground_state": {"method": "r²SCAN", "program": "dft", "energy_above_hull_meV_per_atom": 160, "magnetic_order": "none"}, "notes_on_the_results": {"notes": ["Without the coupling, neither edge is a threefold level that lies clear of the other bands, so no split-off energy is given.", "The remaining notes are on the crystal's structure and ground state.", "The crystal's relaxation moved far from the starting structure.", "Another structure of this formula, one built by analogy with a form of TlZrF₅, in space group P2_1/c, lies 70 meV per atom below the crystal."]}, "run_times": {"this_property": ["r²SCAN+SOC single point with band energies (14 atoms, 45 k-points, with a search for the band edges over many further k-points): 16 s on 16 vCPUs (AMD EPYC)."]}}